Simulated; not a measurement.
{"formula": "HgC3NH4Cl2", "space_group": "P-1", "property": "lattice thermal conductivity", "of": {"temperature_K": 300}, "method": {"name": "the phonons' Boltzmann equation with three-phonon, four-phonon and isotope scattering, and wave-like tunnelling between branches, on forces from r²SCAN+rVV10", "program": "The DFT code, phono3py 4.13 and FourPhonon 1.3, with our own scripts for the force constants", "known_error": "In our tests near 300 K, some in PBEsol, crystals that were too anharmonic for this method or had imaginary modes came out at 0.3 to 4 times the measured value."}, "notes": ["An element's sites are numbered in the order in which the structure lists them.", "Wavevectors q are in the reciprocal axes of the conventional cell.", "The values leave out spin–orbit coupling.", "The remaining notes are on the crystal's structure and ground state.", "In a crystal of molecules, the gap in r²SCAN+rVV10 was typically 35 to 45% narrower than by G₀W₀ in our tests."], "caution": "Some of these results are doubtful; see the notes after them.", "values": {"conductivity_W_per_m_K": null}, "structure": {"cell": {"a": 3.843, "b": 8.017, "c": 9.953, "alpha": 80.62, "beta": 86.34, "gamma": 80.18}, "sites": [["N", "2i", 0.0171, 0.3779, 0.1152], ["H", "2i", 0.083, 0.4111, 0.6765], ["H", "2i", 0.1038, 0.7868, 0.0079], ["H", "2i", 0.2535, 0.6991, 0.2443], ["H", "2i", 0.3492, 0.4768, 0.3091], ["Hg", "2i", 0.1337, 0.1245, 0.3101], ["C", "2i", 0.0565, 0.6579, 0.0048], ["C", "2i", 0.0751, 0.5363, 0.123], ["C", "2i", 0.1547, 0.5779, 0.2567], ["Cl", "2i", 0.3009, 0.7816, 0.5259], ["Cl", "2i", 0.3963, 0.0161, 0.819]], "relaxed_in": "r²SCAN+rVV10", "starting_structure": "a measured one from the Crystallography Open Database"}, "ground_state": {"method": "r²SCAN+rVV10", "program": "dft", "energy_above_hull_meV_per_atom": 227, "magnetic_order": "none"}, "notes_on_the_results": {"notes": ["The conductivity isn't settled, since the calculation gives its phonons a mean width of 64.8% of their frequencies, counting none as over 100%, which is too wide for the method, whose limit is 8%. That width may be the method's error, since the crystal has stiff bonds, with phonons up to 3166 cm⁻¹, and where such bonds swing, as in a molecular ion, this method can overstate four-phonon scattering. Without four-phonon scattering, whose calculated rates are unsure once they are so high, the mean width would be 5.8%. The fitted force constants give no imaginary phonon.", "Much of the heat would pass by tunnelling between modes, which this method overestimates in a crystal of weakly bound layers, chains or molecules. The solution itself came to 2.03 W/(m K), as a mean over directions. That and the figures below may be far off, and count as no values. In our tests, crystals that were too anharmonic mostly came out at 0.4 to 0.9 times their measured conductivities, but CuI at 4 times. The force constants were fitted to the forces in 142 randomly displaced supercells, with Born charges found by perturbation theory with r²SCAN.", "By direction, the solution came to 2.12 W/(m K) along a, 2.43 along b and 1.53 along c, and its principal values are 1.44, 2.17 and 2.49. The lowest lies 20° from c. The lowest isn't settled, since much of it is tunnelling between modes, which this method overestimates across weakly bound layers or chains. The middle principal value, 2.17, may be too high, since 95% of it is tunnelling between modes, which this method overestimates across weakly bound chains or molecules.", "The heat capacity is 1.56 MJ/(m³ K). In displacements as large as classical thermal motion's, the cubic forces are 14% of the harmonic ones. The strongest bonds set that figure, which says little of a loosely held atom. Over all the modes, most of which carry little heat, the phonons' widths are on average 64.8% of their frequencies, and would be 5.8% without four-phonon scattering. Four-phonon collisions make 55% of the scattering of those that carry the heat.", "Half of the heat is carried by phonons below 23 cm⁻¹, and nine tenths below 43, in a spectrum that reaches 3166 and whose widest gap runs from 1616 to 3023. Half is carried by free paths of over 3.4 nm, in modes that hold 0.73% of the heat capacity. Half is carried by phonons that are faster than 1.5 km/s, and half by those that live longer than 2.4 ps. These medians follow whichever modes still carry the heat, so more scattering can raise them.", "By frequency, in steps of 10 cm⁻¹ from zero, the shares of the heat are 9, 30, 35, 13, 6 and 2%, with 5% above 60. By branch, counted from the lowest at each wavevector, the first 6 carry 22, 30, 24, 10, 8 and 2%, and the other 60 together 5%.", "These are the 8 modes with the largest shares of the heat on this mesh of 275 wavevectors, each with its number of equivalent wavevectors, its frequency, speed and lifetime, and their joint share: branch 3 at q = (1/11, 0, 0), ×2, 20 cm⁻¹, 2.4 km/s, 8.2 ps, 8.7%; branch 2 at q = (1/11, 0, 0), ×2, 10 cm⁻¹, 1.4 km/s, 11 ps, 4.0%; branch 3 at q = (1/11, 0, 1/5), ×2, 24 cm⁻¹, 2.1 km/s, 4.5 ps, 2.9%; branch 3 at q = (1/11, 0, −1/5), ×2, 23 cm⁻¹, 2.2 km/s, 4.1 ps, 2.8%; branch 2 at q = (1/11, 0, 1/5), ×2, 18 cm⁻¹, 1.6 km/s, 5.2 ps, 2.1%; branch 2 at q = (0, 0, 1/5), ×2, 12 cm⁻¹, 1.7 km/s, 4.8 ps, 2.0%; branch 1 at q = (0, 0, 1/5), ×2, 6 cm⁻¹, 0.98 km/s, 13 ps, 1.8%; branch 2 at q = (0, 1/5, 1/5), ×2, 13 cm⁻¹, 1.6 km/s, 3.7 ps, 1.6%. The modes nearest Γ also stand for the longer waves that the mesh misses, so their shares, and those of the lowest frequencies, depend on the mesh. The four-phonon rates are sampled at random, so the lifetime and share of a mode that is scattered mostly that way can be far off.", "It would be 15% higher without four-phonon scattering, the same with one isotope of each element, and the same by relaxation times, which treat every collision as resisting the flow. Tunnelling between modes gives 95% of it, or 1.9 W/(m K), which is left out of the shares of the heat above. In grains of 100 nm, whose walls scatter every phonon, it is 2.03 W/(m K), or 100% as much. That includes 1.9 W/(m K) of tunnelling, which was calculated again with the walls' scattering added to the modes' widths. Of the heat in those grains, tunnelling aside, half is carried below 23 cm⁻¹ and nine tenths below 43, and the lowest three branches carry 74%. Tunnelling isn't calculated again for the mean values without four-phonon scattering and with one isotope of each element, but is held at 1.9 W/(m K).", "By the fitted force constants, the lowest optical mode at Γ is 21 cm⁻¹, moving the atoms mostly along a, with 75% of its kinetic energy on Hg and 19% on Cl (11% on Cl2); and the lowest mode of the waves that double the cell, at q = (0, 0, 1/2), is 14 cm⁻¹, moving the atoms mostly along a, with 70% of its kinetic energy on Hg and 23% on Cl (12% on Cl1 and 11% on Cl2). Under 40 cm⁻¹ the fit can be off by tens of cm⁻¹, and can hide a weak instability. A mode can be low because its atoms are heavy, so these shares needn't show which atom is held most loosely.", "At 300 K its phonons are strongly damped. Heat then also shifts their frequencies, which is left out, and can change the value by a third or more. The widths and the four-phonon share may be too high, and the conductivity too low, since the crystal has stiff bonds, with phonons up to 3166 cm⁻¹, and where such bonds swing, as in a molecular ion, this method can overstate four-phonon scattering. Hydrogen's zero-point motion is large, and its effect on the force constants is left out. In our test, r²SCAN gave LiH 1.5 times its measured conductivity, and NaH 3 times a pressed pellet's.", "In its harmonic spectrum, by frozen waves, a mode at Γ or on the zone's boundary is too soft, beside the calculation's noise, to be sure of its frequency or that it's real."]}, "run_times": {"this_property": ["Drawing of randomly displaced supercells: 7 s on 4 vCPUs (AMD EPYC).", "r²SCAN+rVV10 single point, 146 runs: from 5 s (66 atoms, 2×2×2 k-mesh) to 21 s (110 atoms, 2×2×2 k-mesh) on 16 vCPUs, summing to 24 min.", "r²SCAN DFPT permittivity and Born charges with their ground state (22 atoms, 56 k-points, further k-points of its own for the field's response): 24 s on 16 vCPUs (Intel Xeon).", "phono3py and FourPhonon, phonon Boltzmann transport with three-phonon scattering and randomly sampled four-phonon processes, after a fit of force constants to given forces (22 atoms, 275 three-phonon q-points): 14 min on 16 vCPUs (Intel Xeon).", "Together these used 10 vCPU-hours."]}}